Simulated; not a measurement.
{"material": "amorphous SiO₂/largely crystalline HfO₂ with an oxide layer of 75% Al and 25% Nb", "family": "dipole layers between amorphous silica and largely crystalline hafnia", "design": {"dopant": "Nb", "codopant": "Al", "share": 75}, "added_cations_1e14_per_cm2": {"Al": 5.44, "Nb": 1.81}, "method": "Learned potentials made this structure. NEP89 quenched the two films, and PET-MAD relaxed them, and then, with every mass set to 25 u, melted the middle of the stack at 5000 K, held it at 3200 K for 4.5 ps, cooled it to 1400 K in 9 ps and then to 100 K, and relaxed it. r²SCAN at 500 eV (PAW, Γ point, dipole correction) then relaxed it for up to 12 steps, towards 0.12 eV/Å. Atoms tagged 0 stayed where the potentials put them, and those tagged 2 moved as one body. The undoped stacks' and crystalline oxides' values were calculated beforehand in the DFT code, with the same PAW files. A threshold shift is the vacuum step of a blank, which is the same stack with a layer of HfO₂, less this stack's.", "check_against_measurements": "This method missed its check: for six elements, differences between mean shifts were 0.32 V off, where 0.25 was allowed and predicting no change gives 0.44. That supports a large change's direction, and not its size. The other quantities are unchecked. Measured with Al alone, in other stacks: +40 mV for each 10¹⁴/cm² (Suarez-Segovia et al., IEEE Electron Device Letters), and +0.12 V for 0.56 nm of its oxide (Zheng et al., IEEE Transactions on Electron Devices, 2022). No measured shift was compared for Nb.", "limits": "There is no silicon channel, gate metal or fixed charge, and the layer was put at the interface by hand. The potentials have no explicit long-range electrostatics. PET-MAD's energies favour large dipoles more than r²SCAN's do, so it probably exaggerates differences between layers. The slab's free faces can set its gap. The melt's height is fixed by an assumed volume for each oxide, which the added thickness mostly repeats.", "note": "This is one small glass. Its step scatters from glass to glass by 0.6 to 1.2 V, depending on the layer, so only the mean of many is a prediction. A state's shares are as the DFT code divides it among the atoms, and another division would give other shares.", "zero_of_the_shifts": "The blank only adds HfO₂ to HfO₂, which should shift nothing, yet its vacuum step lies 0.26 ± 0.05 V from that of the stack with no layer, for an unknown cause. So the zero of these shifts is unsure by about that much, and those from the blank were mostly more negative than the measured ones.", "threshold_shift_of_all_cells_V": {"mean": 0.291, "standard_error": 0.074, "cells": 128, "mean_from_the_stack_with_no_layer": 0.556}, "r2SCAN": {"vacuum_step_hafnia_less_silica_eV": -1.157, "slab_gap_eV": 3.023, "highest_filled_state_shares": {"Si": 0.0, "O": 0.94, "Hf": 0.06, "Al": 0.0, "Nb": 0.0}, "lowest_empty_state_shares": {"Si": 0.0, "O": 0.32, "Hf": 0.03, "Al": 0.02, "Nb": 0.63}, "threshold_shift_V": -0.004, "largest_force_left_eV_per_angstrom": 0.057, "dopants": {"Al": {"effective_coordination_number": 4.21, "oxygen_bond_angstrom": 1.798, "share_of_its_oxygens_on_Si": 0.18, "share_of_its_oxygens_on_Hf": 0.68}, "Nb": {"effective_coordination_number": 4.56, "oxygen_bond_angstrom": 1.913, "share_of_its_oxygens_on_Si": 0.1, "share_of_its_oxygens_on_Hf": 0.6}}, "Si_O_Si_bridges": 44, "oxygens_on_one_Si": 8, "O_O_bonds": 0}, "structure_from_the_learned_potentials": {"cell_angstrom": [10.5, 10.5, 29.0], "elements": "Si Si O O Si O Si O Si Si O O O O O O Si O O Si O O Si O O O O O Si O O O O Si O O Si Si O O Si O Si Si O O Si Si O O O O O O Si O O O O O O O Si O O Si O Si Si O O Si O O O O O O Hf O Hf O O O Hf O O O O O O O Hf O O Hf O O O Hf O Hf Hf Hf Hf O Hf O Hf Hf O Hf O O O O O Hf O O Hf Hf O O Hf Hf O O O O O O O O O Hf Hf O O O Hf O Hf Hf O Al Nb O O O Nb O O O O O O O Al Al O O Al O Al Al", "tags": "0101000011100001110111100100111111100110000111000101011000111001111011102221111221112111112212221111212212212112212121122121211112111222112111121111111111111111111111", "positions_angstrom": [[4.026, 0.804, 6.069], [8.224, 4.891, 13.011], [7.85, 9.579, 5.223], [7.624, 6.522, 10.002], [6.425, 9.243, 5.981], [7.815, 1.216, 8.437], [9.622, 6.257, 5.898], [5.628, 2.714, 8.716], [4.172, 7.529, 12.269], [2.501, 2.703, 10.578], [0.582, 5.698, 11.681], [0.784, 2.546, 5.378], [5.471, 4.987, 5.43], [0.204, 5.222, 5.198], [9.85, 6.064, 7.517], [5.525, 6.803, 11.762], [7.211, 2.588, 9.073], [2.15, 9.895, 9.442], [6.724, 6.075, 7.49], [7.029, 5.462, 8.93], [10.24, 4.379, 9.56], [3.44, 3.904, 10.064], [0.014, 4.286, 11.151], [9.876, 7.841, 5.551], [8.093, 5.905, 5.389], [3.742, 8.883, 11.419], [2.8, 4.302, 5.318], [1.184, 4.244, 7.391], [7.069, 7.07, 11.459], [7.454, 2.564, 10.667], [1.569, 6.138, 9.274], [2.06, 1.944, 9.243], [5.967, 1.082, 12.09], [4.652, 4.0, 9.008], [5.609, 5.119, 9.627], [3.598, 0.368, 7.603], [8.024, 10.09, 8.347], [1.678, 6.566, 10.875], [4.317, 7.89, 13.852], [4.524, 2.376, 5.913], [1.084, 0.961, 5.681], [5.212, 10.276, 5.597], [9.383, 9.387, 5.793], [8.57, 9.424, 11.346], [6.697, 4.411, 13.067], [3.478, 1.814, 11.507], [1.238, 4.073, 5.779], [2.177, 0.593, 8.391], [4.113, 4.438, 7.57], [8.568, 0.475, 11.772], [6.049, 7.687, 5.582], [3.044, 6.435, 11.748], [2.629, 0.649, 5.201], [8.586, 9.472, 9.727], [7.477, 1.63, 11.956], [6.734, 9.429, 7.583], [9.28, 9.691, 7.398], [1.032, 0.646, 7.269], [7.803, 4.04, 8.62], [1.187, 3.171, 11.391], [1.261, 8.103, 10.925], [10.432, 10.447, 5.1], [4.257, 4.004, 6.013], [7.96, 2.159, 13.413], [9.165, 4.032, 11.97], [2.245, 9.371, 10.958], [9.646, 8.742, 12.313], [0.467, 5.274, 8.411], [4.55, 1.54, 12.652], [7.167, 8.674, 11.615], [4.586, 2.723, 13.769], [6.55, 6.152, 5.896], [5.435, 9.809, 23.088], [7.9, 8.39, 21.746], [2.885, 9.932, 23.201], [0.918, 1.296, 17.562], [2.755, 7.01, 15.953], [0.136, 1.321, 21.16], [10.064, 1.37, 19.038], [10.408, 9.96, 23.244], [9.736, 1.386, 22.891], [8.525, 8.578, 17.774], [0.159, 8.177, 21.161], [8.108, 6.438, 12.533], [9.503, 4.723, 22.759], [6.397, 7.661, 16.782], [8.931, 4.789, 14.43], [6.853, 6.404, 19.506], [9.14, 10.108, 14.763], [0.14, 4.786, 21.087], [2.996, 6.59, 23.129], [7.924, 4.538, 21.575], [5.662, 4.822, 19.022], [0.5, 3.049, 23.038], [8.369, 6.415, 23.219], [6.656, 9.994, 21.518], [6.546, 3.002, 19.215], [4.016, 0.426, 13.701], [5.317, 5.052, 21.067], [10.17, 8.562, 19.086], [5.464, 1.333, 21.283], [5.058, 1.623, 19.311], [4.139, 8.272, 22.64], [1.829, 3.045, 21.512], [4.731, 8.196, 15.856], [2.652, 8.299, 21.226], [1.541, 9.995, 21.595], [8.324, 0.894, 17.708], [4.191, 1.086, 22.892], [6.956, 9.922, 17.576], [9.654, 5.508, 17.079], [9.562, 8.065, 22.796], [0.309, 6.475, 23.1], [5.425, 8.318, 21.095], [2.73, 4.837, 21.285], [6.967, 4.809, 17.416], [5.717, 1.776, 23.9], [10.48, 4.849, 18.917], [3.872, 8.872, 17.516], [8.587, 2.995, 23.6], [6.865, 6.364, 21.702], [7.506, 2.775, 17.293], [7.975, 0.905, 22.17], [9.231, 3.213, 18.695], [4.259, 4.973, 22.794], [1.995, 0.253, 13.948], [2.854, 0.292, 15.863], [3.945, 3.474, 19.353], [9.444, 6.618, 19.275], [3.416, 3.05, 22.963], [6.227, 10.298, 19.403], [1.282, 2.975, 19.525], [6.281, 2.865, 15.601], [5.488, 6.802, 23.076], [2.669, 1.181, 21.371], [1.623, 6.499, 21.531], [4.648, 1.435, 15.665], [1.316, 9.907, 19.529], [5.948, 4.328, 23.58], [4.057, 5.554, 17.95], [2.338, 10.044, 17.743], [9.239, 10.15, 19.71], [7.926, 6.604, 17.793], [6.777, 2.843, 22.661], [3.308, 1.153, 18.495], [2.235, 2.537, 17.915], [9.32, 1.465, 14.532], [9.087, 2.538, 15.95], [1.36, 4.903, 15.216], [4.531, 5.094, 15.092], [2.988, 5.039, 16.124], [1.777, 4.363, 17.725], [0.608, 1.667, 14.082], [1.692, 10.419, 12.038], [5.687, 10.03, 15.816], [0.845, 8.626, 17.321], [1.164, 9.045, 14.467], [3.366, 2.931, 16.443], [1.217, 7.85, 15.797], [9.934, 8.669, 13.995], [10.222, 7.201, 15.033], [1.617, 6.178, 19.454], [2.843, 4.925, 19.151], [5.807, 1.376, 17.421], [5.691, 3.976, 14.364], [10.165, 5.436, 15.388]]}, "structure_after_r2SCAN": {"cell_angstrom": [10.5, 10.5, 29.0], "elements": "Si Si O O Si O Si O Si Si O O O O O O Si O O Si O O Si O O O O O Si O O O O Si O O Si Si O O Si O Si Si O O Si Si O O O O O O Si O O O O O O O Si O O Si O Si Si O O Si O O O O O O Hf O Hf O O O Hf O O O O O O O Hf O O Hf O O O Hf O Hf Hf Hf Hf O Hf O Hf Hf O Hf O O O O O Hf O O Hf Hf O O Hf Hf O O O O O O O O O Hf Hf O O O Hf O Hf Hf O Al Nb O O O Nb O O O O O O O Al Al O O Al O Al Al", "tags": "0101000011100001110111100100111111100110000111000101011000111001111011102221111221112111112212221111212212212112212121122121211112111222112111121111111111111111111111", "positions_angstrom": [[4.026, 0.804, 6.069], [7.995, 4.767, 12.996], [7.85, 9.579, 5.223], [7.551, 6.501, 10.037], [6.425, 9.243, 5.981], [7.815, 1.216, 8.437], [9.622, 6.257, 5.898], [5.628, 2.714, 8.716], [4.006, 7.474, 12.283], [2.407, 2.694, 10.568], [0.41, 5.71, 11.664], [0.784, 2.546, 5.378], [5.471, 4.987, 5.43], [0.204, 5.222, 5.198], [9.85, 6.064, 7.517], [5.363, 6.779, 11.753], [7.186, 2.559, 9.108], [2.141, 9.899, 9.446], [6.724, 6.075, 7.49], [6.986, 5.45, 8.939], [10.201, 4.374, 9.535], [3.416, 3.851, 10.076], [-0.117, 4.279, 11.138], [9.876, 7.841, 5.551], [8.093, 5.905, 5.389], [3.598, 8.842, 11.452], [2.8, 4.302, 5.318], [1.184, 4.244, 7.391], [6.916, 7.014, 11.472], [7.296, 2.438, 10.711], [1.55, 6.115, 9.291], [1.987, 1.952, 9.218], [5.766, 0.943, 12.149], [4.621, 3.974, 9.014], [5.558, 5.115, 9.619], [3.598, 0.368, 7.603], [8.024, 10.09, 8.347], [1.542, 6.554, 10.883], [4.091, 7.784, 13.869], [4.524, 2.376, 5.913], [1.084, 0.961, 5.681], [5.212, 10.276, 5.597], [9.383, 9.387, 5.793], [8.45, 9.349, 11.353], [6.456, 4.294, 13.076], [3.325, 1.72, 11.473], [1.238, 4.073, 5.779], [2.177, 0.593, 8.391], [4.113, 4.438, 7.57], [8.401, 0.376, 11.86], [6.049, 7.687, 5.582], [2.879, 6.389, 11.78], [2.629, 0.649, 5.201], [8.527, 9.464, 9.742], [7.271, 1.503, 11.996], [6.734, 9.429, 7.583], [9.28, 9.691, 7.398], [1.032, 0.646, 7.269], [7.781, 4.025, 8.709], [1.098, 3.194, 11.381], [1.131, 8.09, 10.87], [10.432, 10.447, 5.1], [4.257, 4.004, 6.013], [7.733, 2.091, 13.436], [8.998, 4.014, 11.914], [2.123, 9.347, 10.951], [9.5, 8.628, 12.317], [0.467, 5.274, 8.411], [4.322, 1.392, 12.666], [7.032, 8.618, 11.592], [4.331, 2.58, 13.777], [6.55, 6.152, 5.896], [4.916, 9.646, 23.115], [7.382, 8.227, 21.772], [2.366, 9.77, 23.228], [0.523, 1.167, 17.557], [2.446, 6.857, 15.961], [-0.38, 1.171, 21.188], [9.657, 1.183, 19.047], [9.889, 9.798, 23.271], [9.218, 1.223, 22.918], [8.114, 8.397, 17.779], [-0.353, 8.011, 21.186], [7.873, 6.344, 12.597], [8.985, 4.561, 22.785], [5.972, 7.48, 16.84], [8.688, 4.599, 14.415], [6.4, 6.242, 19.545], [8.843, 9.963, 14.767], [-0.365, 4.617, 21.109], [2.478, 6.428, 23.156], [7.406, 4.375, 21.601], [5.221, 4.661, 19.056], [-0.018, 2.886, 23.065], [7.851, 6.253, 23.246], [6.138, 9.832, 21.545], [6.099, 2.849, 19.264], [3.732, 0.293, 13.704], [4.801, 4.897, 21.086], [9.749, 8.38, 19.084], [4.946, 1.171, 21.309], [4.632, 1.461, 19.328], [3.621, 8.11, 22.666], [1.311, 2.882, 21.539], [4.364, 8.057, 15.89], [2.134, 8.137, 21.252], [1.022, 9.833, 21.622], [7.916, 0.729, 17.747], [3.673, 0.923, 22.919], [6.557, 9.762, 17.622], [9.243, 5.334, 17.086], [9.043, 7.902, 22.823], [-0.209, 6.313, 23.127], [4.88, 8.172, 21.111], [2.211, 4.675, 21.311], [6.532, 4.647, 17.458], [5.199, 1.614, 23.927], [10.045, 4.667, 18.924], [3.462, 8.792, 17.503], [8.068, 2.833, 23.627], [6.347, 6.202, 21.728], [7.121, 2.621, 17.345], [7.457, 0.743, 22.197], [8.792, 3.036, 18.739], [3.74, 4.81, 22.82], [1.701, 0.125, 13.961], [2.515, 0.221, 15.872], [3.476, 3.323, 19.351], [9.003, 6.437, 19.292], [2.897, 2.887, 22.99], [5.801, 10.156, 19.439], [0.816, 2.799, 19.542], [5.976, 2.717, 15.616], [4.97, 6.639, 23.103], [2.151, 1.019, 21.398], [1.104, 6.337, 21.558], [4.325, 1.303, 15.672], [0.853, 9.785, 19.531], [5.429, 4.166, 23.607], [3.631, 5.426, 17.982], [1.903, 9.928, 17.737], [8.814, 9.959, 19.712], [7.499, 6.428, 17.836], [6.258, 2.68, 22.687], [2.872, 0.994, 18.56], [1.853, 2.405, 17.969], [9.031, 1.328, 14.586], [8.733, 2.363, 16.019], [1.037, 4.768, 15.252], [4.212, 4.915, 15.107], [2.671, 4.857, 16.148], [1.369, 4.209, 17.748], [0.309, 1.531, 14.116], [1.502, 10.362, 12.028], [5.349, 9.887, 15.852], [0.469, 8.449, 17.324], [0.893, 8.909, 14.504], [3.038, 2.803, 16.504], [0.912, 7.685, 15.808], [9.667, 8.535, 14.018], [9.919, 7.053, 15.041], [1.153, 6.023, 19.477], [2.405, 4.803, 19.169], [5.41, 1.235, 17.449], [5.424, 3.843, 14.368], [9.841, 5.295, 15.426]]}, "run_times": ["melt and quench of 2 cells with the learned potential PET-MAD, 64 runs (166 atoms): 2,433 to 7,485 s each on 4 vCPUs (AMD EPYC, Intel Xeon).", "r²SCAN relaxation, 128 runs (166 atoms): 93 to 1,123 s each on 16 vCPUs (AMD EPYC, Intel Xeon).", "HSE06 single point, 4 runs (166 atoms): 483 to 681 s each on 16 vCPUs (AMD EPYC)."]}